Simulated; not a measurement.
{"formula": "SbTeCl", "space_group": "P3m1", "property": "spin–orbit splittings at the band edges", "method": {"name": "r²SCAN with spin–orbit coupling", "program": "dft", "known_error": "In our tests on 11 semiconductors with no atom heavier than tellurium, r²SCAN's split-off energies were typically 5% under the measured ones (in Carrier and Wei, arXiv:cond-mat/0403409), while its gaps are usually too narrow, and its spin splittings have had only one test against measurement (Sakano et al., arXiv:1205.3005)."}, "notes": ["The bands, and so the gap, were made self-consistent with spin–orbit coupling, with no atom moved.", "Coordinates of k are in the reciprocal axes of the conventional cell.", "The remaining notes are on the crystal's structure and ground state.", "The gap in r²SCAN+rVV10 is typically 20 to 30% too narrow, by our tests.", "With spin–orbit coupling a gap in r²SCAN+rVV10 is usually too narrow, so it needn't be nearer the real one than the gap without."], "structure": {"cell": {"a": 4.148, "c": 6.27}, "sites": [["Sb", "1a", 0, 0, 0], ["Te", "1b", "1/3", "2/3", 0.2738], ["Cl", "1c", "2/3", "1/3", 0.7315]], "relaxed_in": "r²SCAN+rVV10", "starting_structure": "a calculated one, made by putting other elements into a structure from the Materials Project or the Crystallography Open Database and relaxing it with the learned potential PET-OMat"}, "values": {"r²SCAN_gap_without_the_coupling_eV": 1.23, "r²SCAN_gap_with_the_coupling_eV": 0.97, "valence_top_at": "near k = (0.03, 0, 0.5)", "conduction_bottom_at": "A", "valence_spin_splitting_meV": 89, "valence_spin_splitting_coefficient_α_eV_Å": 1.1, "conduction_spin_splitting_meV": 0, "conduction_spin_splitting_coefficient_α_eV_Å": "under 0.05"}, "ground_state": {"method": "r²SCAN+rVV10", "program": "dft", "energy_above_hull_meV_per_atom": 4, "magnetic_order": "none"}, "notes_on_the_results": {"notes": ["Without the coupling, the valence edge at A has three levels within 1.01 eV. With it, the second pair of levels there lies 818 meV lower than the first, and the third 1.45 eV lower. The closest fit to one threefold level has a split-off energy of 777 meV. That doesn't count as a value, since levels so far apart may be unrelated, and fit by chance.", "Without the coupling, the conduction edge at A has three levels within 753 meV. With it, the second pair of levels there lies 770 meV higher than the first, and the third 1.17 eV higher. The closest fit to one threefold level has a split-off energy of 698 meV. That doesn't count as a value, since levels so far apart may be unrelated, and fit by chance.", "Spins at the valence edge: the band's two branches lie 89 meV apart. The edge lies 0.049 Å⁻¹ from A, where time reversal makes them meet, and 30 meV higher than the band there. Near A they part by 2αk, with a linear coefficient α of 1.07 eV Å across [0 0 1] and next to nothing along it. The spins circle round the point at right angles to k, in Rashba's pattern. Their component along any one axis makes up at most 50% of their squared length, with each direction of k weighted by its splitting squared. Rashba's pattern makes up 100% of the spins' squared length, with the same weights.", "Spins at the conduction edge: the band's two branches lie within 1 meV of each other. Near A they have no splitting that is linear in k, or one with a coefficient under 0.05 eV Å. The fit gives about 0.023, which is too small to be resolved here."]}, "run_times": {"this_property": ["r²SCAN single point, 2 runs (3 atoms): 6 s (144 k-points) and 8 s (450 k-points) on 4 vCPUs (Intel Xeon).", "r²SCAN single point with band energies, 2 runs (3 atoms, 144 k-points): 6 s (bands at 15 k-points) and 11 s (bands at 103 k-points) on 4 vCPUs (Intel Xeon).", "r²SCAN+SOC single point with band energies (3 atoms, 144 k-points, with a search for the band edges over many further k-points): 17 s on 4 vCPUs (Intel Xeon).", "Together these used 3.2 vCPU-minutes."]}}